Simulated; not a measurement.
{"material": "amorphous Sn₅₂Zn₃₂W₁₆ oxide", "nominal_atomic_percent": {"O": 64.79, "Sn": 18.31, "W": 5.63, "Zn": 11.27}, "how_its_cells_were_made": "The learned potential PET-MAD-S 1.6 cooled 6 melts of about 100 atoms (starting temperature 3100 to 3500 K) at 68 to 78 K/ps, with its pressure corrected to DFT's, to 45% of their starting temperature, and then to 300 K in a few ps. VASP, in r²SCAN+rVV10 without spin, then relaxed each glass's atoms and volume at 0 K. Springs kept the hot anions from pairing. So fast a quench leaves more disorder than a real glass has, and the composition may really crystallise or unmix.", "cell": "Number 4 of 6. One cell's values scatter about the glass's.", "atoms_in_the_cell": {"O": 65, "Sn": 19, "W": 5, "Zn": 12}, "structure": {"method": "A learned potential's quench, last relaxed in r²SCAN+rVV10 by our DFT code.", "cubic_cell_side_angstrom": 10.958, "positions_angstrom": {"O": [[0.96, 8.31, 1.62], [7.52, 1.24, 10.09], [4.97, 8.99, 8.86], [8.55, 9.81, 9.28], [5.24, 4.08, 5.12], [4.01, 6.32, 5.75], [10.74, 1.89, 5.54], [3.78, 2.96, 2.9], [0.58, 2.18, 0.25], [9.71, 7.91, 6.18], [9.5, 10.76, 7.28], [10.05, 1.05, 9.43], [8.27, 5.14, 5.93], [3.81, 3.81, 8.33], [3.59, 9.46, 3.11], [9.7, 7.36, 10.9], [9.3, 6.1, 8.36], [7.59, 7.88, 1.74], [5.01, 5.36, 2.47], [1.78, 6.41, 0.3], [6.46, 4.87, 8.14], [10.62, 10.16, 5.03], [1.46, 2.28, 8.33], [7.58, 8.82, 6.69], [3.23, 3.77, 0.25], [2.62, 0.9, 1.8], [2.73, 6.58, 3.52], [10.56, 7.08, 3.4], [0.72, 4.62, 9.82], [1.81, 4.5, 2.64], [8.19, 2.26, 7.44], [0.5, 5.82, 6.09], [7.93, 0.18, 5.19], [4.34, 6.37, 9.83], [3.8, 1.32, 9.72], [3.96, 1.12, 6.89], [6.55, 0.16, 7.82], [9.0, 1.63, 1.56], [8.13, 2.8, 3.93], [4.7, 9.48, 5.71], [3.78, 9.64, 0.47], [2.25, 8.56, 5.61], [1.91, 10.72, 7.79], [5.72, 0.33, 2.67], [8.56, 8.86, 3.87], [0.63, 10.15, 10.5], [10.41, 3.77, 7.49], [8.96, 3.83, 9.74], [0.29, 10.62, 2.46], [10.16, 4.82, 1.51], [5.65, 7.82, 3.34], [6.54, 2.93, 1.19], [7.31, 7.6, 9.47], [5.25, 7.72, 0.75], [2.47, 3.73, 5.48], [2.41, 8.35, 9.62], [2.08, 6.15, 8.25], [7.05, 5.58, 0.55], [0.37, 2.31, 2.89], [10.81, 8.41, 8.62], [10.34, 4.43, 4.27], [7.67, 5.68, 3.32], [9.26, 9.91, 1.08], [6.61, 10.15, 0.56], [2.48, 0.58, 4.64]], "Sn": [[7.03, 1.1, 1.22], [0.59, 0.73, 4.11], [10.5, 0.49, 0.73], [2.03, 2.77, 1.61], [8.81, 7.99, 8.1], [2.68, 5.14, 9.85], [0.62, 8.04, 10.58], [9.58, 3.37, 2.68], [1.1, 6.29, 2.26], [5.29, 9.41, 1.98], [0.13, 10.43, 8.51], [3.58, 4.68, 4.05], [9.75, 6.24, 5.03], [10.78, 2.95, 9.43], [3.91, 7.96, 4.47], [8.37, 4.35, 7.83], [2.97, 10.37, 6.17], [0.55, 3.75, 5.76], [8.04, 8.76, 0.02]], "W": [[3.26, 2.05, 8.28], [6.54, 6.39, 2.12], [8.06, 0.67, 8.51], [8.88, 9.65, 5.4], [4.1, 8.27, 10.2]], "Zn": [[2.19, 9.95, 1.76], [0.21, 5.75, 8.16], [4.96, 4.87, 6.87], [5.86, 9.44, 7.19], [2.2, 6.83, 6.5], [8.74, 1.91, 5.54], [10.12, 8.84, 2.55], [4.87, 3.65, 1.33], [7.02, 4.25, 4.59], [9.18, 5.42, 10.92], [3.97, 1.02, 3.24], [6.27, 5.94, 9.72]]}}, "density": {"method": "The volume that VASP's r²SCAN+rVV10 gave after the learned potential's quench.", "known_error": "It was 4% from the measured density (root mean square) in 45 oxide glasses and dense films.", "g_per_cm3": 6.31}, "thermal_conductivity": {"method": "Calculated by the harmonic theory of Allen and Feldman, in r²SCAN+rVV10 without spin, by our plane-wave PAW DFT code. That relaxed the cell's atoms again at its volume, to 0.003 eV/Å, and found its force constants by perturbation theory, at 500 eV and Γ. They were interpolated to 4×4×4 wavevectors, with the long-ranged forces of the Born charges. A mode's diffusivity sums its couplings to the others by the heat flux, and we gave that sum's delta function a Gaussian's standard deviation of 1 meV, which is four spacings of the lower half of the modes. The modes have Bose–Einstein statistics, and the structure is frozen at every temperature. Anharmonicity, the long free paths of sound waves, any electrons' heat and a film's interfaces are left out.", "known_error": "It usually reads low, and it failed its check on films. For about 55 bulk oxide glasses at room temperature, it gave a median 0.8 of the measured value, and 0.65 to 1.1 for eight in ten. About a quarter of those were measured as diffusivities, which we multiplied by our own heat capacities. For 19 oxide and nitride films the median was 0.8 too, but that range was 0.5 to 1.6, and it predicted the changes between one laboratory's films no better than assuming none. In–Zn and In–Ga–Zn oxides read 0.45 to 0.75, and no oxide of Hf or Zr could be checked. Other temperatures are nearly unchecked, and the cold values can be much lower still, as Si₃N₄'s was at 100 K.", "at_300_k_w_per_m_k": 0.686, "along_x_y_and_z_at_300_k_w_per_m_k": [0.643, 0.732, 0.682], "by_temperature_w_per_m_k": {"100 K": 0.391, "150 K": 0.509, "200 K": 0.589, "250 K": 0.646, "300 K": 0.686, "400 K": 0.735, "500 K": 0.763, "600 K": 0.779}}, "dielectric_response": {"method": "Perturbation theory in r²SCAN+rVV10 by our DFT code, on a shifted 2×2×2 mesh, with the ions' part from the harmonic modes at Γ. One soft mode can dominate that part in a cell.", "known_error": "These weren't themselves checked against measurements. In 356 oxide cells both constants were a median 2% above those of a method in VASP, whose static constant erred by about 25% against measured oxides. That one was 1.6 to 1.8 times too high for five of nine films with much La or Zr, and only 0.4 to 0.6 of the four highest measured constants, those of Nb₂O₅, SrTa₂O₆, LaLuO₃ and a bismuth borate.", "electronic_dielectric_constant": 4.11, "static_dielectric_constant": 13.2, "mean_born_charges_e": {"O": -2.02, "Sn": 4.06, "W": 5.36, "Zn": 2.27}}, "run_times": ["r²SCAN+rVV10 relaxation, perturbation theory with a field and Allen–Feldman sums in our DFT code (101 atoms): 654 s on 16 vCPUs (AMD EPYC)."]}